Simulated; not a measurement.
{"formula": "K2LiAlH6", "space_group": "R-3m", "property": "point defect", "of": {"defect": "K vacancy", "site": ["K", "6c", 0, 0, 0.2863]}, "method": {"name": "r²SCAN supercell at one k-point, searched from several starting structures in PBEsol, corrected for its size, and set against HSE06's band edges", "program": "VASP 6.6.1, with our DFT code for the band edges and the permittivity, and pydefect 0.10.1 for the correction", "known_error": "This sort of defect wasn't checked systematically, but donors' levels deeper than 0.1 eV were 0.4 eV from measured ones on average, and anion vacancies' 0.6 eV, and localised holes were up to 0.8 eV too deep; formation energies were 0.5 eV off for Schottky and Frenkel pairs, nearly all in halides, and a like calculation of neutral oxygen vacancies was 0.8 eV off."}, "notes": ["The remaining notes are on the crystal's structure and ground state.", "The gap in r²SCAN is typically 20 to 30% too narrow, by our tests."], "caution": "Some of these results are doubtful; see the notes after them.", "structure": {"cell": {"a": 5.564, "c": 27.142}, "sites": [["K", "6c", 0, 0, 0.127], ["K", "6c", 0, 0, 0.2863], ["Li", "6c", 0, 0, 0.4075], ["Al", "3a", 0, 0, 0], ["Al", "3b", 0, 0, 0.5], ["H", "18h", 0.1445, 0.8555, 0.4608], ["H", "18h", 0.1512, 0.8488, 0.0372]], "relaxed_in": "r²SCAN", "starting_structure": "a calculated one from the Materials Project"}, "values": {"host_band_gap_eV": 3.69, "stable_charges": [0, -1], "further_charges_may_be_stable": true, "transition_levels": [{"charges": "0/-1", "above_valence_band_eV": 0.61, "below_conduction_band_eV": 3.08, "kind": "hole localised at the defect"}], "formation_energy_with_fermi_level_at_valence_band_top_eV": {"0": 3.28, "-1": 3.89}, "formation_energy_with_fermi_level_in_mid_gap_eV": 2.04, "growth_for_these_energies": {"chemical_potentials_from_elements_at_0_K_eV": {"K": -0.06}, "in_equilibrium_with": ["solid LiH from the Materials Project", "solid K₂Al₃ (structure by analogy)", "solid KH from the Materials Project"]}, "unpaired_electrons": {"0": 1, "-1": 0}, "capture_of_a_carrier": {"charge_before": 0, "captures": "electron", "zero_phonon_line_eV": 3.08, "relaxation_energy_eV": 1.75, "mean_phonon_energy_meV": 114, "huang_rhys_factor": 15.4, "classical_barrier_to_nonradiative_capture_eV": 0.25, "emission_peak_if_radiative_eV": 1.33, "emission_width_at_300_K_eV": 1.06}}, "ground_state": {"method": "r²SCAN", "program": "our DFT code", "energy_above_hull_meV_per_atom": 0, "magnetic_order": "none"}, "notes_on_the_results": {"notes": ["Charges from +1 to −1 were calculated, in a supercell of 60 atoms whose images lie 9.6 Å apart. There, at one mean-value k-point, away from Γ, VASP relaxed seven defect structures with PBEsol, and then, with r²SCAN, the best at each charge that the defect held. A relaxation stops, often at its first step in the second functional, once it is predicted to gain under 4 meV more in the first or 8 meV in the second, and that gain is counted. One that runs out of steps may have up to 50 meV left. The size correction (after Kumagai and Oba) uses a static permittivity of 7.5 to 8.3 by axis. Of two sites it is on the one that is lowest at a charge of −1, by 0.16 eV in PBEsol. Its other charges were started only there, and on another site its levels may differ.", "Aligned by the mean electrostatic potential, HSE06's valence-band top lies 0.38 eV below r²SCAN's, and its conduction-band bottom 0.06 eV above r²SCAN's, whose gap is 3.25 eV with the supercell's settings. Unless it is said below, a deep level stays put while those edges move, so its depth changes by that edge's shift.", "At the level (0/−1) the hole is localised on a pair of H that were 2.53 Å apart. Its energy is taken from the orbital that it empties, in the distorted cell with that orbital filled, since r²SCAN would spread it out, and moves with the valence-band top from r²SCAN to HSE06. It isn't known whether the defect can turn positive, since no starting structure put a second hole into the first one's distortion.", "At a charge of −1, its 12 nearest H (at first 2.80 to 2.88 Å away) move about 0.1 Å outwards, and its 4 nearest Li (at first 3.29 Å away) move about 0.1 Å inwards. At a charge of 0 the defect has the localised hole. It is shared by two H, which close from 2.53 to 1.62 Å and hold 32% of its orbital each.", "By these energies the crystal can't form from H₂ at 1000 K and 1 bar (−0.71 eV for H), so the growth that needs the least of that gas is taken, whether or not it is the best.", "At a charge of 0 the defect can capture an electron from the conduction-band bottom, which frees 3.08 eV. The atoms then move, by 1.9 amu^½ Å in mass-weighted distance, and give 1.75 eV to phonons, so the emission peaks at 1.33 eV. Of that relaxation, 0.39 eV is the correction for the cell's size, mostly for the ions' polarisation beyond it. The motion and its forces are only those within the cell. By the forces that set off that motion, the phonons' mean energy is 114 meV, and so the Huang–Rhys factor is 15. That makes the band 1.05 eV wide at half its height in the cold, and 1.06 eV at 300 K. The two states' parabolas cross 0.25 eV up, which is the classical barrier to capture without light. Any error in HSE06's gap passes into these energies. Stiff modes rule the phonons' mean energy, so the Huang–Rhys factor is a lower bound. In our tests in GaN, this method's emission peaks were 0.15 to 0.9 eV too low.", "With the Fermi level at the valence-band top, Li on K's site and a distant vacancy of Li together cost 4.3 eV less, so there this vacancy may turn into such a pair.", "HSE06 often makes so wide a gap too narrow, by a few tenths of an eV or, in the widest, by over 2 eV, so levels may lie further from one edge or both than is given, and one just inside the true gap may be missed. The edges' error also passes into the formation energies of charged states, and of those with a shallow or localised carrier."]}, "run_times": {"this_property": ["Our DFT code, r²SCAN single point (20 atoms, 32 k-points): 5 s on 4 vCPUs (AMD EPYC).", "Our DFT code, HSE06 single point with band energies (20 atoms, 25 k-points, bands at 1 k-point): 47 s on 16 vCPUs (AMD EPYC).", "Our DFT code, r²SCAN single point with band energies (20 atoms, 108 k-points, bands at 4 k-points): 7 s on 4 vCPUs (AMD EPYC).", "Our DFT code, r²SCAN DFPT Γ-point phonons, permittivity and Born charges with their ground state (20 atoms, 32 k-points, further k-points of its own for the field's response): 18 s on 16 vCPUs (AMD EPYC).", "pydefect, finite-size charge corrections, 10 runs: 2 to 3 s each on 4 vCPUs (AMD EPYC), summing to 23 s.", "Its runs, timed or not, include those on the perfect crystal, and any on an element, but not those behind its hull of competing phases."]}}